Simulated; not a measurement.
{"formula": "FePd12Cu6", "space_group": "R-3", "property": "relaxed structure and formation energy", "method": {"name": "r²SCAN", "program": "dft", "known_error": "On magnetic metals in our tests, it missed measured formation enthalpies by 0.08 eV per atom and volumes by 2% on average. Its competing phases and elements may have used any of our builds. Put on one zero, their energies agreed within 0.13 meV per atom in nine of ten, but about one magnetic run in fifty ended in another state."}, "notes": ["A learned potential took the relaxation's first steps, and DFT finished it. No distortion of lower symmetry was looked for, except any that an order of spins or orbitals brings, so the crystal may be unstable against one.", "The hull is built from a list of measured and predicted phases of these elements, in the same method. Most of those were relaxed by a learned potential and then loosely by DFT, which in a few left the potential's cell as it was.", "In our tests the cohesive energies of 22 transition metals missed by 0.4 eV per atom on average, and a compound carries its elements' errors in proportion.", "The states at the Fermi level are averaged over about 0.1 eV.", "A label such as Pd1 counts that element's sites, in the structure's order.", "The formation energy is relative to ferromagnetic bcc Fe, fcc Pd (ferromagnetic in r²SCAN, unlike the real metal; the moments lower that metal by about 10 meV per Pd atom) and fcc Cu.", "Our list of phases has no other structure of this formula, so none was compared.", "r²SCAN puts the magnetic metals Cr, Fe and Co too low in energy beside many of their compounds, so one that has been made can seem unstable, most of all where that element is among its competing phases. In our tests, the formation energies of CoSb, Co₂P, Zr₂Co, HfCo₂, FeGe, FeSi and Cr₃Si lay about 0.1 to 0.2 eV per atom above measured ones, but those of Pt's alloys with Cr or Fe (CrPt₃, FePt, FePt₃ and Fe₃Pt) lay about as far below.", "r²SCAN can give a metal moments that are too large, or that the real one lacks, and can choose the wrong order."], "structure": {"cell": {"a": 11.725, "c": 6.622}, "sites": [["Fe", "3a", 0, 0, 0], ["Pd", "18f", 0.0148, 0.141, 0.6669], ["Pd", "18f", 0.0683, 0.561, 0.6706], ["Cu", "18f", 0.0348, 0.2811, 0.3307]], "relaxed_in": "r²SCAN", "before_relaxation": {"source": "a calculated one from the Alexandria database", "space_group": "R-3", "cell": {"a": 11.865, "c": 6.696}, "sites": [["Fe", "3a", 0, 0, 0], ["Pd", "18f", 0.0149, 0.1409, 0.6671], ["Pd", "18f", 0.0688, 0.5613, 0.67], ["Cu", "18f", 0.0348, 0.2811, 0.3316]]}}, "values": {"formation_energy_eV_per_atom": -0.092, "energy_above_hull_meV_per_atom": 31, "cohesive_energy_eV_per_atom": 4.16, "band_gap_eV": 0.0, "states_at_fermi_level_per_eV_per_atom": 0.59, "unenhanced_sommerfeld_coefficient_mJ_per_K2_per_mol_of_atoms": 1.38, "density_g_per_cm3": 10.83, "volume_Å3_per_atom": 13.83, "magnetic_order": "ferromagnetic", "kind_of_order_is_decided_in_this_method": true, "net_moment_μB_per_formula_unit": 5.41, "dimensions_of_bonding": 3, "is_polar": false, "nearest_neighbours_Å": {"Pd–Cu": 2.65, "Pd–Pd": 2.66, "Fe–Pd": 2.71}, "neighbours": {"Fe": "12 Pd at 2.71 Å [cuboctahedron]", "Pd1": "4 Cu at 2.65 to 2.72 Å, 7 Pd at 2.66 to 2.74 Å and 1 Fe at 2.71 Å [cuboctahedron]", "Pd2": "6 Pd at 2.66 to 2.74 Å, 5 Cu (2 at 2.67, 2 at 2.68 and 1 at 2.70 Å) and 1 Fe at 2.71 Å [cuboctahedron]", "Cu": "9 Pd at 2.65 to 2.72 Å and 3 Cu (2 at 2.69 and 1 at 2.70 Å) [cuboctahedron]"}, "shortest_distances_of_other_pairs_Å": {"Fe–Cu": 3.81}, "lowest_mixture_of_other_formulas": [{"formula": "PdCu", "space_group": "Pm-3m", "share_of_atoms": 0.526, "formation_energy_eV_per_atom": -0.124, "structure_is_from": "the Materials Project"}, {"formula": "FePd8", "space_group": "I4/mmm", "share_of_atoms": 0.237, "formation_energy_eV_per_atom": -0.104, "structure_is_from": "OQMD"}, {"formula": "FePd6Cu2", "space_group": "Fmmm", "share_of_atoms": 0.237, "formation_energy_eV_per_atom": -0.145, "structure_is_by_analogy": true}], "energy_above_that_mixture_meV_per_atom": 31}, "run_times": {"relaxation_and_ground_state": ["The learned potential PET-OMat, first guess at the structure, which DFT may not use (19 atoms): 9 s on 4 vCPUs (AMD EPYC).", "r²SCAN single point, 2 runs (19 atoms): 26 s (135 k-points, light settings) and 41 s (32 k-points, spin-polarised) on 4 vCPUs (Intel Xeon).", "r²SCAN single point, 11 runs (spin-polarised): from 14 s (19 atoms, 135 k-points, light settings) to 6.3 min (38 atoms, 256 k-points) on 16 vCPUs, summing to 22 min.", "r²SCAN relaxation (19 atoms, 175 k-points, spin-polarised, 5 steps): 16 s on 16 vCPUs (AMD EPYC).", "r²SCAN single point with band energies (19 atoms, 8×8×8 k-mesh, bands at 154 k-points, spin-polarised): 2.5 min on 16 vCPUs (Intel Xeon).", "Together these used 6.6 vCPU-hours."]}}